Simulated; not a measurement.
{"formula": "Mg2Ag3Zn", "space_group": "Cmmm", "property": "plasma frequency and Fermi velocity", "method": {"name": "r²SCAN", "program": "The DFT code and BoltzTraP2 26.3.1", "known_error": "In our tests on 28 metals, its plasma frequencies missed the measured ones by 13% in the median and were mostly too high, most of all in the magnets Fe and FeSn, at 1.7 and 2.6 times the measured."}, "notes": ["BoltzTraP2 interpolated the bands from 8700 irreducible k-points. The sums over the Fermi surface are at 300 K, without spin–orbit coupling. The plasma frequency is Drude's, unscreened. All electrons are taken to have one mean free path λ, which isn't calculated. Correlations that make electrons heavier are left out."], "structure": {"cell": {"a": 4.609, "b": 13.832, "c": 6.441}, "sites": [["Mg", "2a", 0, 0, 0], ["Mg", "2d", 0, 0, 0.5], ["Mg", "4i", 0, 0.3351, 0], ["Ag", "4l", 0, 0.5, 0.2549], ["Ag", "8n", 0, 0.1732, 0.2663], ["Zn", "4j", 0, 0.34, 0.5]], "relaxed_in": "r²SCAN", "starting_structure": "a calculated one from the Alexandria database"}, "values": {"plasma_frequency_eV": 7.59, "rms_fermi_velocity_1e5_m_per_s": 12.3, "resistivity_times_mean_free_path_1e-16_ohm_m2": 10.9, "lowest_plasma_frequency_eV": 7.33, "highest_plasma_frequency_eV": 8.08, "resistivity_times_mean_free_path_along_best_axis_1e-16_ohm_m2": 9.74, "resistivity_times_mean_free_path_along_worst_axis_1e-16_ohm_m2": 11.7}, "ground_state": {"method": "r²SCAN", "program": "dft", "energy_above_hull_meV_per_atom": 7, "magnetic_order": "none"}, "notes_on_the_results": {"notes": ["The plasma frequency is 8.08 eV along a, 7.35 along b and 7.33 along c, with a root mean square of 7.59. On their own k-mesh, these sums have 0.25 states per eV and atom at the Fermi level.", "The resistivity times λ is 9.74 × 10⁻¹⁶ Ω m² along a, 11.4 along b and 11.7 along c, with a harmonic mean of 10.9."]}, "run_times": {"this_property": ["r²SCAN single point with band energies, 25 runs (12 atoms, 216 k-points): from 9 s (bands at 192 k-points) to 46 s (bands at 791 k-points) on 16 vCPUs, summing to 11 min.", "BoltzTraP2, band interpolation and Boltzmann transport, 4 runs (12 atoms, 8 bands): from 14 s (430 irreducible k-points) to 27 s (1,197 irreducible k-points) on 4 vCPUs (AMD EPYC), summing to 75 s.", "BoltzTraP2, band interpolation and Boltzmann transport, 2 runs (12 atoms, 8 bands): 74 s (3,210 irreducible k-points) and 4.2 min (8,700 irreducible k-points) on 32 vCPUs (AMD EPYC).", "Together these used 5.8 vCPU-hours."]}}